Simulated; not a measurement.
{"series": "MoSSe (Se–Mo–S from the bottom) on MoSSe (S–Mo–Se from the bottom), parallel", "what_changes": "the biaxial strain", "about": "These values are gathered from the members' own records, and the series may have further members that aren't given here. A pair of members is compared in the methods that have both. The methods disagree on it if two put it in opposite orders, each by more than any stated margin, and it's otherwise too close to tell if one is within that margin. Signs are counted likewise. A percentage is null where the mean size is within the margin. Agreement between methods doesn't show that they're right.", "quantities": [{"quantity": "the size of the change in the potential's step between the two hollow stackings, in mV", "methods_and_checks": ["Plane-wave PAW DFT in VASP, for free-standing layers with static nuclei, each in its method's own structure. Any values in HSE06 or the RPA are instead single points on the r²SCAN+rVV10 structures. Each layer's type of structure is assumed, and it may never have been made in that form. r²SCAN+rVV10's steps are 10% off measured ones in bilayers and 20% in thicker stacks, for BN and dichalcogenides. It puts MoS₂'s above those of WS₂, MoSe₂ and WSe₂, where the one study of all four puts it lowest. Barriers, binding energies and gaps weren't checked against measurements, and the one wall's width that was is 51% too large. "], "members": [{"member": "−4% strain", "r²SCAN+rVV10": 43.8, "LDA": 55.0, "HSE06-D3(BJ)": 42.7}, {"member": "−2% strain", "r²SCAN+rVV10": 57.7, "LDA": 78.6, "HSE06-D3(BJ)": 56.0}, {"member": "0% strain", "r²SCAN+rVV10": 72.1, "LDA": 100.9, "HSE06-D3(BJ)": 69.5}, {"member": "+2% strain", "r²SCAN+rVV10": 85.3, "LDA": 123.5, "HSE06-D3(BJ)": 82.7}, {"member": "+4% strain", "r²SCAN+rVV10": 99.5, "LDA": 143.6, "HSE06-D3(BJ)": 96.6}], "agreement": {"margin": 1.0, "all methods": {"on_each_member's_sign": {"agree": 5, "disagree": 0}, "on_each_pair's_order": {"agree": 10, "disagree": 0}}, "LDA against r²SCAN+rVV10": {"on_each_member's_sign": {"agree": 5, "disagree": 0}, "on_each_pair's_order": {"agree": 10, "disagree": 0}, "mean_difference": 28.6, "mean_absolute_difference_as_percent_of_the_mean_size": 40.0, "mean_absolute_difference_in_changes_between_members_as_percent_of_their_mean_size": 59.8}, "HSE06-D3(BJ) against r²SCAN+rVV10": {"on_each_member's_sign": {"agree": 5, "disagree": 0}, "on_each_pair's_order": {"agree": 10, "disagree": 0}, "mean_difference": -2.18, "mean_absolute_difference_as_percent_of_the_mean_size": 3.0, "mean_absolute_difference_in_changes_between_members_as_percent_of_their_mean_size": 3.2}}}, {"quantity": "the barrier to sliding out of the lower hollow, in meV per cell"}, {"quantity": "the binding energy, in meV/Å²"}, {"quantity": "the spacing in the lower hollow, in Å", "methods_and_checks": ["Plane-wave PAW DFT in VASP, for free-standing layers with static nuclei, each in its method's own structure. Any values in HSE06 or the RPA are instead single points on the r²SCAN+rVV10 structures. Each layer's type of structure is assumed, and it may never have been made in that form. r²SCAN+rVV10's steps are 10% off measured ones in bilayers and 20% in thicker stacks, for BN and dichalcogenides. It puts MoS₂'s above those of WS₂, MoSe₂ and WSe₂, where the one study of all four puts it lowest. Barriers, binding energies and gaps weren't checked against measurements, and the one wall's width that was is 51% too large. "], "members": [{"member": "−4% strain", "r²SCAN+rVV10": 3.376, "LDA": 3.196}, {"member": "−2% strain", "r²SCAN+rVV10": 3.346, "LDA": 3.152}, {"member": "0% strain", "r²SCAN+rVV10": 3.312, "LDA": 3.105}, {"member": "+2% strain", "r²SCAN+rVV10": 3.275, "LDA": 3.054}, {"member": "+4% strain", "r²SCAN+rVV10": 3.235, "LDA": 3.003}], "agreement": {"margin": 0.005, "all methods": {"on_each_member's_sign": {"agree": 5, "disagree": 0}, "on_each_pair's_order": {"agree": 10, "disagree": 0}}, "LDA against r²SCAN+rVV10": {"on_each_member's_sign": {"agree": 5, "disagree": 0}, "on_each_pair's_order": {"agree": 10, "disagree": 0}, "mean_difference": -0.207, "mean_absolute_difference_as_percent_of_the_mean_size": 6.2, "mean_absolute_difference_in_changes_between_members_as_percent_of_their_mean_size": 37.1}}}, {"quantity": "the gap in the hollow that is lower in r²SCAN+rVV10, in eV", "methods_and_checks": ["Plane-wave PAW DFT in VASP, for free-standing layers with static nuclei, each in its method's own structure. Any values in HSE06 or the RPA are instead single points on the r²SCAN+rVV10 structures. Each layer's type of structure is assumed, and it may never have been made in that form. r²SCAN+rVV10's steps are 10% off measured ones in bilayers and 20% in thicker stacks, for BN and dichalcogenides. It puts MoS₂'s above those of WS₂, MoSe₂ and WSe₂, where the one study of all four puts it lowest. Barriers, binding energies and gaps weren't checked against measurements, and the one wall's width that was is 51% too large. "], "members": [{"member": "−4% strain", "r²SCAN+rVV10": 1.471, "LDA": 1.234, "HSE06": 1.856}, {"member": "−2% strain", "r²SCAN+rVV10": 1.574, "LDA": 1.343, "HSE06": 1.96}, {"member": "0% strain", "r²SCAN+rVV10": 1.452, "LDA": 1.276, "HSE06": 1.867}, {"member": "+2% strain", "r²SCAN+rVV10": 1.019, "LDA": 1.065, "HSE06": 1.392}, {"member": "+4% strain", "r²SCAN+rVV10": 0.636, "LDA": 0.642, "HSE06": 0.977}], "agreement": {"margin": 0.02, "all methods": {"on_each_member's_sign": {"agree": 5, "disagree": 0}, "on_each_pair's_order": {"agree": 8, "disagree": 1, "too_close_to_tell": 1}}, "LDA against r²SCAN+rVV10": {"on_each_member's_sign": {"agree": 5, "disagree": 0}, "on_each_pair's_order": {"agree": 9, "disagree": 0, "too_close_to_tell": 1}, "mean_difference": -0.118, "mean_absolute_difference_as_percent_of_the_mean_size": 11.3, "mean_absolute_difference_in_changes_between_members_as_percent_of_their_mean_size": 34.5}, "HSE06 against r²SCAN+rVV10": {"on_each_member's_sign": {"agree": 5, "disagree": 0}, "on_each_pair's_order": {"agree": 9, "disagree": 0, "too_close_to_tell": 1}, "mean_difference": 0.38, "mean_absolute_difference_as_percent_of_the_mean_size": 30.9, "mean_absolute_difference_in_changes_between_members_as_percent_of_their_mean_size": 6.9}}}, {"quantity": "a lone shear wall's width in the continuum model, in nm", "methods_and_checks": ["Plane-wave PAW DFT in VASP, for free-standing layers with static nuclei, each in its method's own structure. Any values in HSE06 or the RPA are instead single points on the r²SCAN+rVV10 structures. Each layer's type of structure is assumed, and it may never have been made in that form. r²SCAN+rVV10's steps are 10% off measured ones in bilayers and 20% in thicker stacks, for BN and dichalcogenides. It puts MoS₂'s above those of WS₂, MoSe₂ and WSe₂, where the one study of all four puts it lowest. Barriers, binding energies and gaps weren't checked against measurements, and the one wall's width that was is 51% too large. "], "members": [{"member": "−4% strain", "r²SCAN+rVV10": 5.18, "LDA": 4.61}, {"member": "−2% strain", "r²SCAN+rVV10": 4.73, "LDA": 4.15}, {"member": "0% strain", "r²SCAN+rVV10": 4.34, "LDA": 3.74}, {"member": "+2% strain", "r²SCAN+rVV10": 3.97, "LDA": 3.37}, {"member": "+4% strain", "r²SCAN+rVV10": 3.65, "LDA": 3.06}]}]}